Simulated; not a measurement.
{"formula": "SrCu4Ge2", "space_group": "Cmmm", "property": "optical response and colour of a metal", "method": {"name": "r²SCAN", "program": "dft", "known_error": "In our tests on 21 metals, its reflectance near 633 nm missed the measured one by 4 percentage points in the median, but by 19 to 28 in copper, TiN and AuAl₂, and in an earlier test by 38 in VN."}, "notes": ["The spectrum is that of independent particles, without local fields or spin–orbit coupling. The free electrons' damping isn't calculated, but taken as 0.1 eV. The transitions between bands are smeared by 0.1 eV, and their lifetimes, which would smooth peaks and dips, are left out.", "A reflectance is a flat surface's at normal incidence, and the colour is that of its mirror reflection in daylight. They and ε are means over polarisations. The film is free-standing and has that mean ε, and the sunlight is AM1.5G. The sphere is far smaller than the wavelength, and a value for a range is a mean over photon energy.", "r²SCAN puts the filled d bands of Cu too high, so any transitions from them begin too low, in a true metal by some tenths of an eV.", "The lowest plasmon is taken as the first energy at which ε₁ rises through zero with an ε₂ under 2, or under 5 if that zero is sharp. The strongest peak of energy loss can lie far higher. Over 8 eV ε₁ often grazes zero, so the plasmon can be many eV wide, and another zero could have counted. Its energy hasn't been tested against measurement."], "values": {"unscreened_plasma_energy_of_free_electrons_eV": 6.18, "least_unscreened_plasma_energy_over_polarisations_eV": 5.72, "polarisation_of_plasmon_and_onset": "along b", "lowest_plasmon_eV": 14.09, "interband_onset_eV": null, "reflectance_percent": {"450 nm": 44, "550 nm": 53, "633 nm": 59, "650 nm": 59}, "permittivity_at_633_nm": {"ε1": -7.2, "ε2": 13}, "interband_ε2": {"0.5 eV": 25, "0.75 eV": 20, "1 eV": 13, "1.25 eV": 18, "1.5 eV": 15, "2 eV": 12, "3 eV": 9.3, "5 eV": 7.3}, "plasmonic_quality_−ε1/ε2_at_633_nm": 0.57, "colour_CIELAB": {"L*": 78, "a*": 1, "b*": 9, "C*": 9}, "sunlight_absorbed_by_an_opaque_piece_percent": 37, "daylight_through_a_10_nm_film_percent": 39, "width_of_hyperbolic_range_eV": 0.0, "absorption_of_a_small_sphere_in_water_um2_per_um3": {"400 to 700 nm": 23, "700 to 1350 nm": 7.6}, "mean_interband_ε2_from_800_to_2500_nm": 18}, "structure": {"cell": {"a": 4.174, "b": 13.263, "c": 4.203}, "sites": [["Sr", "2a", 0, 0, 0], ["Cu", "4i", 0, 0.3044, 0], ["Cu", "4j", 0, 0.1953, 0.5], ["Ge", "4j", 0, 0.3961, 0.5]], "relaxed_in": "r²SCAN", "starting_structure": "a calculated one from the Alexandria database"}, "ground_state": {"method": "r²SCAN", "program": "dft", "energy_above_hull_meV_per_atom": 64, "magnetic_order": "none"}, "notes_on_the_results": {"notes": ["The free electrons' plasma energy is 6.18 eV (6.1 along a, 6.7 along b and 5.7 along c). The plasmon is given for light polarised along b, where the crystal conducts best. That polarisation's ε₁ first rises through zero at 3.88 eV, but with an ε₂ of 6.9 that is too damped to count as a plasmon. The lowest zero that is sharp, or has little loss, is the plasmon at 14.09 eV.", "Up to 8 eV, the mean ε₂ of the transitions between bands has a local peak of 17 at 1.3 eV. For light polarised along b, the ε₂ of the transitions between bands is already over 1 at 0.3 eV, the lowest energy that is looked at, so no onset is given. A clear window, in which it stays under 1 just above the plasmon, is looked for only where the plasmon lies under 5 eV.", "At 633 nm, by axis, ε is −2.9 + 9.3i along a, −17 + 14i along b and −1.8 + 15i along c. Depending on the polarisation, it reflects 49% along a, 76% along b and 51% along c, a contrast of 27 points.", "The absorption of a small sphere of it in water has no strong, clear peak between 0.5 and 5 eV, but rises to 68 μm² per μm³ by 5 eV. The sphere's plasmon needs ε₁ near −3.5 and a small ε₂.", "From 2.30 eV to 3.65 eV, ε₁ is negative for one polarisation and positive for another, and that is the widest of several such stretches. But to count as hyperbolic it has to be larger in size than ε₂ in both, and no such range is 0.05 eV wide. Within that stretch it comes nearest at 2.88 eV, where ε is 3.4 + 9.1i along a, −4.6 + 6.6i along b and 2.2 + 11i along c."]}, "run_times": {"this_property": ["r²SCAN single point with independent-particle optics (7 atoms, 480 k-points, 240-point k-mesh for the optics, 100 bands, k·p interpolation between the k-points): 78 s on 4 vCPUs (AMD EPYC)."]}}